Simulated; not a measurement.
{"formula": "Pd5AgSb", "space_group": "P4/mmm", "property": "Mössbauer parameters", "of": {"nucleus": "121Sb"}, "method": {"name": "r²SCAN", "program": "dft", "known_error": "In our tests its isomer shifts missed 16 measured ones by 0.5 mm/s on average, and its quadrupole couplings missed 83 measured ones of various elements, three of them Sb's, by 10% in the median."}, "notes": ["The parameters are for atoms at rest. Velocities are for the γ ray of 37.13 keV. The coupling is eQVzz, for the ground level's tabulated quadrupole moment Q of −543 mb (Stone, IAEA, INDC(NDS)-0833, 2021).", "The isomer shift is against InSb, from the density at the nucleus by a straight line that is fitted to the measured shifts of 16 sites. In our tests that line put InSb itself at +0.47 mm/s, and not at zero. How well it ranks similar crystals hasn't been tested.", "Spin–orbit coupling is left out, which can move the gradients at and beside Sb. In our tests it moved some heavy elements' by next to nothing, and Bi's in Bi₂Se₃ by over half."], "values": {"sites": {"Sb": {"isomer_shift_mm_per_s": 1.73, "quadrupole_coupling_mm_per_s": 2.23, "Vzz_1e21_V_per_m2": -5.08, "asymmetry": 0, "Vzz_axis": "along c"}}}, "structure": {"cell": {"a": 4.028, "c": 7.342}, "sites": [["Pd", "1a", 0, 0, 0], ["Pd", "4i", 0, 0.5, 0.2697], ["Ag", "1c", 0.5, 0.5, 0], ["Sb", "1b", 0, 0, 0.5]], "relaxed_in": "r²SCAN", "starting_structure": "a calculated one from the Alexandria database"}, "ground_state": {"method": "r²SCAN", "program": "dft", "energy_above_hull_meV_per_atom": 45, "magnetic_order": "none"}, "notes_on_the_results": {"notes": ["By Löwdin's projections, Sb's valence shell holds 1.53 s and 3.18 p electrons, of which the p orbital along the axis of Vzz holds 1.10 electrons, and the two across it 1.04 each on average. These counts move charge from anions to cations, so they compare only between sites with like neighbours, and to about 0.03 electron. In our tests an imbalance of under 0.2 electron followed the gradient poorly. In a few test crystals an s electron was worth about −19 mm/s of shift, and a p electron +1."]}, "run_times": {"this_property": ["r²SCAN single point with electric field gradients (7 atoms, 3,200 k-points): 14 s on 16 vCPUs (AMD EPYC).", "r²SCAN single point with electric field gradients (7 atoms, 1,452 k-points): 19 s on 4 vCPUs (AMD EPYC).", "r²SCAN single point (7 atoms, 720 k-points): 16 s on 4 vCPUs (AMD EPYC).", "Together these used 6.1 vCPU-minutes."]}}